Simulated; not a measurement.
{"formula": "EuAg2SnSe4", "space_group": "I222", "property": "band gap", "method": {"name": "HSE06, without phonons or spin–orbit coupling", "program": "our DFT code", "known_error": "In our tests on three rock-salt chalcogenides of divalent europium, HSE06's gap was 1 to 1.5 eV narrower than the measured one, and we have no test on its other compounds."}, "notes": ["Whether the gap is direct is judged in the zone of the magnetic cell, which is twice as large as the crystal's primitive cell and folds its bands.", "With divalent europium this gap depends on the code: VASP's is usually about 0.3 eV narrower than our DFT code's.", "HSE06 with spin–orbit coupling isn't set up here for magnets.", "Spin–orbit coupling, which is left out, may change this gap.", "The remaining notes are on the crystal's structure and ground state.", "r²SCAN can make the volume of a compound of divalent Eu 5% too small.", "r²SCAN puts europium's filled 4f states too high, so the real gap may be much wider than r²SCAN's.", "r²SCAN+rVV10 can choose the wrong magnetic order, or give one to a crystal that really has none."], "caution": "The crystal's structure or ground state is in some doubt; see the notes after the results.", "values": {"band_gap_eV": 0.51, "gap_type": "direct", "least_direct_gap_eV": 0.51, "band_gap_with_spin_orbit_eV": null}, "structure": {"cell": {"a": 7.207, "b": 7.322, "c": 7.861}, "sites": [["Ag", "4i", 0, 0, 0.3139], ["Eu", "2b", 0.5, 0, 0], ["Sn", "2d", 0, 0.5, 0], ["Se", "8k", 0.2048, 0.2981, 0.1832]], "relaxed_in": "r²SCAN+rVV10", "starting_structure": "a calculated one, made by putting other elements into a structure from the Materials Project or the Crystallography Open Database and relaxing it with the learned potential PET-OMat"}, "ground_state": {"method": "r²SCAN+rVV10", "program": "our DFT code", "energy_above_hull_meV_per_atom": 43, "band_gap_eV": 0.07, "band_gap_with_spin_orbit_eV": 0.0, "magnetic_order": "antiferromagnetic", "kind_of_order_is_decided_in_this_method": false}, "notes_on_the_results": {"notes": ["The remaining notes are on the crystal's structure and ground state.", "The magnetic order is undecided, since the lowest states are too close to rank with confidence."]}, "run_times": {"this_property": ["Our DFT code, HSE06 single point with band energies, 3 runs (16 atoms, 3×3×3 k-mesh, spin-polarised): from 3.5 min (bands at 7 k-points) to 5.3 min (bands at 10 k-points) on 16 vCPUs (Intel Xeon), summing to 14 min.", "Our DFT code, PBEsol+U single point, 2 runs (16 atoms, 8 k-points, spin-polarised): 23 to 25 s each on 4 vCPUs (Intel Xeon).", "Our DFT code, PBEsol+U search for the lowest filling of the orbitals (16 atoms, 8 k-points, spin-polarised, light settings): 23 s on 4 vCPUs (Intel Xeon).", "Together these used 3.7 vCPU-hours."]}}